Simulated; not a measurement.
{"title": "H* + H* → H₂(g), at the two atoms of one dimer (Ge–H and Ge–H) on otherwise Cl-covered Ge(001)-2×1", "sort": "recombinative desorption", "process": "epitaxy on Ge from the vapour, or its doping, pretreatment or contamination", "equation": "H* + H* → H₂(g)", "surface": "Cl-covered Ge(001)-2×1: rows of dimers, eight to a cell. Each dangling bond bears Cl, except at the reacting site. The site is the two atoms of one dimer (Ge and Ge), which each bear H. In the equation, * marks a group on the surface.", "series": [{"series": "recombinative desorption, as the crystal changes (reaction: H* + H* → H₂(g); face: (001)-2×1; cover of the other sites: Cl; site: the two atoms of one dimer)", "what_changes": "the crystal", "here": "Ge, at the two atoms of one dimer (Ge–H and Ge–H)"}, {"series": "recombinative desorption, as the cover of the other sites changes (reaction: H* + H* → H₂(g); crystal: Ge; face: (001)-2×1; at the two atoms of one dimer (Ge–H and Ge–H))", "what_changes": "the cover of the other sites", "here": "Cl"}, {"series": "recombinative desorption, as the reaction changes (crystal: Ge; face: (001)-2×1; cover of the other sites: Cl; site: the two atoms of one dimer)", "what_changes": "the reaction", "here": "H* + H* → H₂(g), at the two atoms of one dimer (Ge–H and Ge–H)"}, {"series": "recombinative desorption, as the site's atoms change (reaction: H* + H* → H₂(g); crystal: Ge; face: (001)-2×1; cover of the other sites: Cl; site: the two atoms of one dimer)", "what_changes": "the site's atoms", "here": "at the two atoms of one dimer (Ge–H and Ge–H)"}], "method": {"slab": "The slab has 7 atomic layers, and was built at the bulk's r²SCAN+rVV10 lattice constants. Its lowest two layers are held, as is the underside's ending of H. The top's reconstruction and cover were chosen, and weren't tested against others. For this record DFT relaxed all but the 64 held atoms of the slab's 160 (Ge₁₁₂H₃₄Cl₁₄), in a periodic cell of 16.00 by 16.00 Å at 90° (2.56 nm²) that is 25 Å high.", "dft": "Plane-wave PAW DFT in our DFT code, with a cutoff of 510 eV (around which the plane waves fade out), the single k-point (0.25, 0.25), Gaussian smearing of 0.02 eV and a dipole correction. Each gas is one molecule in a box, at the same cutoff. Structures were converged on r²SCAN+rVV10's own forces, to 0.03 eV/Å unless a doubt says otherwise, by our optimiser, in which a learned potential only chooses the next point. Each energy is then a single point with a search for lower electronic states, magnetic ones included. The values in HSE06-D3(BJ), rev-vdW-DF2 and RPBE are such single points on r²SCAN+rVV10's structures, and not those methods' own minima or saddles. RPBE has no dispersion term, so can put a state that dispersion binds, as it does a large adsorbed molecule, far too high.", "search": "Paths were searched with the potential PET-MAD (PET-MAD-S 1.6, learned from r²SCAN without spin), with D3(BJ) added. From 3 choices of reacting atoms it relaxed 190 poses with the bonds half made, tried to climb from 3 of them to saddles, and drove the bonds from 20 other starts, and found 23 paths, repeats included. 6 of the lowest paths were then tried in DFT. The record gives one that runs downhill from the gas if there is one, and otherwise the lowest, preferring those without side reactions. Each saddle has a negative curvature in DFT, and was followed down on both sides. A lower path, or another reaction altogether, may exist.", "clusters": "A value “on a cluster” is the slab's in HSE06-D3(BJ), plus the named method's less HSE06-D3(BJ)'s on H14Ge9, which is cut from each structure around the reacting atoms, with H on its 12 cut bonds. A gas is its own cluster. Those runs are our DFT code's, all-electron and scalar-relativistic, with the functionals in x2c-TZVPPall with added diffuse functions, and with no counterpoise correction. Whatever the cluster leaves out, such as most of a molecule's binding by dispersion, stays the hybrid's. As a test of the cut, the change from r²SCAN+rVV10 to HSE06-D3(BJ) in the barrier differs by 0.00 eV between cluster and slab, or 0% of that value.", "zero_point_terms": "They are harmonic, from the vibrations of 8 atoms at and around the reacting bonds, with all the others held. Each is for r²SCAN+rVV10's own states, and needn't suit a method whose value is between others.", "warnings": "The optimiser's points go through the program's interface for dynamics, which can warn of a trajectory's energy whenever the search jumps to an unrelated structure. A real change of electronic state at a given structure shows against its single point, and is then listed as a doubt."}, "known_errors": ["This sort of step missed our check against measurements. Against 6 measured barriers to the desorption of H₂ from Si, Ge and diamond, and of HCl and HBr from Ge, with zero-point terms added and the lowest of our mechanisms for each, r²SCAN+rVV10 was off by 0.33 eV on average (15% of their mean size), and too high in 4. On the same structures the error was 0.34 eV (15%) in HSE06-D3(BJ), 0.43 eV (19%) in rev-vdW-DF2, 0.49 eV (21%) in RPBE. Of 8 differences over 0.3 eV between those cases, r²SCAN+rVV10 had the right sign in 8, and was off by 0.63 eV (39%) on average. Most of the references rest on desorption peaks with an assumed prefactor, and are uncertain by about 15%. The largest misses, on diamond, are each for one mechanism. ", "In 94 random steps of this kind, a second search with two to four times the tries found a path more than 0.1 eV lower, or one with no barrier, in 6, where barriers averaged 1.0 eV. Six slower ones hadn't ended, and neither search can find a mechanism that wasn't among its routes.", "On our structures, mostly of non-metals, VASP's single points repeated 133 of r²SCAN+rVV10's barriers to 0.008 eV on average (1% of their mean size), and 159 reaction energies to 0.012 eV (1%). A finer k-mesh moved such values by under 0.01 eV on average (under 1%), and by 0.17 eV at most.", "Energies are electronic ones, extrapolated to no smearing, with no zero-point, thermal or entropy terms and no spin–orbit coupling. They hold for this slab and coverage, and the slab's size wasn't varied for this case."], "reacting_bonds": {"site_and_mechanism": "the two groups join and leave", "bonds_to_form": ["H159–H160"], "bonds_to_break": ["Ge11–H159", "Ge12–H160"], "pairs_that_the_search_drew_together": ["Ge11–H160"]}, "outcome": "One saddle was found on the path.", "values": [{"quantity": "barrier", "definition": "The energy of the saddle less that of the surface before the step.", "eV": {"r²SCAN+rVV10": 2.15, "HSE06-D3(BJ)": 2.22, "rev-vdW-DF2": 1.85, "RPBE": 1.93, "ωB97M-V on a cluster": 2.56}, "agreement": "The slab's 3 methods with dispersion span 0.37 eV, or 17% of r²SCAN+rVV10's value.", "zero_point_term_to_add_eV": {"r²SCAN+rVV10": -0.13}}, {"quantity": "reverse barrier", "definition": "The energy of the saddle less that of the path's end.", "eV": {"r²SCAN+rVV10": 0.85, "HSE06-D3(BJ)": 0.98, "rev-vdW-DF2": 1.01, "RPBE": 1.08, "ωB97M-V on a cluster": 1.24}, "agreement": "The slab's 3 methods with dispersion span 0.16 eV, or 19% of r²SCAN+rVV10's value.", "zero_point_term_to_add_eV": {"r²SCAN+rVV10": -0.04}}, {"quantity": "reaction energy", "definition": "The energy of the products apart less that of the surface before the step. It's negative where the step releases energy. The surface after is the lowest of 3 relaxed forms.", "eV": {"r²SCAN+rVV10": 1.41, "HSE06-D3(BJ)": 1.39, "rev-vdW-DF2": 0.94, "RPBE": 0.82, "ωB97M-V on a cluster": 1.49}, "agreement": "The slab's 3 methods with dispersion agree on the sign, and span 0.47 eV, or 33% of r²SCAN+rVV10's value. RPBE, without dispersion, has the same sign as r²SCAN+rVV10.", "zero_point_term_to_add_eV": {"r²SCAN+rVV10": -0.14}}, {"quantity": "reaction energy before anything leaves", "definition": "The energy of the path's end less that of the surface before the step.", "eV": {"r²SCAN+rVV10": 1.31, "HSE06-D3(BJ)": 1.23, "rev-vdW-DF2": 0.84, "RPBE": 0.84, "ωB97M-V on a cluster": 1.32}, "agreement": "The slab's 3 methods with dispersion agree on the sign, and span 0.47 eV, or 36% of r²SCAN+rVV10's value. RPBE, without dispersion, has the same sign as r²SCAN+rVV10.", "zero_point_term_to_add_eV": {"r²SCAN+rVV10": -0.09}}, {"quantity": "desorption energy of what leaves", "definition": "The energy of the products apart less that of the path's end. It includes the surface's relaxation afterwards, and no barrier to it was searched for.", "eV": {"r²SCAN+rVV10": 0.11, "HSE06-D3(BJ)": 0.16, "rev-vdW-DF2": 0.1, "RPBE": -0.02, "ωB97M-V on a cluster": 0.17}, "agreement": "The slab's 3 methods with dispersion agree on the sign, and span 0.06 eV, or 55% of r²SCAN+rVV10's value.", "zero_point_term_to_add_eV": {"r²SCAN+rVV10": -0.05}}], "rate_constants": {"about": "log₁₀ of rates in s⁻¹ over one saddle at one site, by harmonic transition-state theory. Each takes its method's energies, and r²SCAN+rVV10's quantum vibrations of the atoms that the zero-point terms cover, with those under 50 cm⁻¹ raised to that. The spread is that of the methods with dispersion. It isn't the whole error, since tunnelling, other paths, anharmonic motion and the other atoms' entropy are left out. None is given where a barrier is too low for the theory, or from a molecule that the method binds by under 3kT. They haven't been checked against measurements, and aren't rates of growth or etching.", "tables": [{"of": "From the surface before the step over the saddle.", "rates": [{"celsius": 300, "log10_per_second": {"r²SCAN+rVV10": -4.4, "HSE06-D3(BJ)": -4.9, "rev-vdW-DF2": -1.7, "RPBE": -2.4, "ωB97M-V on a cluster": -8.0}, "spread_in_decades": 6.3}, {"celsius": 400, "log10_per_second": {"r²SCAN+rVV10": -1.7, "HSE06-D3(BJ)": -2.1, "rev-vdW-DF2": 0.6, "RPBE": 0.0, "ωB97M-V on a cluster": -4.7}, "spread_in_decades": 5.3}, {"celsius": 500, "log10_per_second": {"r²SCAN+rVV10": 0.3, "HSE06-D3(BJ)": -0.1, "rev-vdW-DF2": 2.4, "RPBE": 1.8, "ωB97M-V on a cluster": -2.3}, "spread_in_decades": 4.7}]}]}, "states": {"about": "All of these are r²SCAN+rVV10's, unless a key names another method. An atom's number is its place in the cell, and a bonded neighbour is any atom within about 1.3 times the sum of the covalent radii, which at a saddle can be a mere contact. Energies count from the surface before the step, with any arriving gas far away. An imaginary wavenumber is from DFT's curvature along a direction that the optimiser's model gave, so its size is a lower limit. Stiff vibrations are the harmonic ones above 1300 cm⁻¹, of the atoms around the reacting bonds alone. Bader's charges are left out where their basins were doubtful, and on a slab with covalent bonds between like atoms, where their signs can mislead. Löwdin's are on another scale, and are too positive by the electrons that their orbitals miss, as their mean shows. A slab's gap and edges are those of the whole thin slab at its k-points, surface states and underside included, so they aren't the material's own. Those points omit Γ, so they can overstate even the slab's gap, and serve only to compare states. Where a molecule has no bound empty level, its LUMO is a state of its box. The dipole is the whole cell's, and is positive where its positive end is on top.", "in_order": [{"state": "the surface before the step", "is": "a minimum", "energy_eV": 0.0, "lengths_Å": {"H159–H160": 3.63, "Ge11–H159": 1.53, "Ge12–H160": 1.53, "Ge11–H160": 3.38}, "stiff_vibrations_per_cm": [2098, 2102], "bonded_neighbours_Å": {"Ge11": "H159 1.53, Ge23 2.44, Ge27 2.45, Ge12 2.49", "Ge12": "H160 1.53, Ge28 2.44, Ge24 2.45, Ge11 2.49", "H159": "Ge11 1.53", "H160": "Ge12 1.53"}, "loewdin_charges_e": {"Ge11": 0.13, "Ge12": 0.13, "H159": 0.02, "H160": 0.02, "mean of all atoms": 0.03}, "gap_eV": {"r²SCAN+rVV10": 1.75, "HSE06-D3(BJ)": 2.15}, "band_edges_from_the_vacuum_eV": {"r²SCAN+rVV10": {"highest_filled": -6.48, "lowest_empty": -4.73}, "HSE06-D3(BJ)": {"highest_filled": -6.73, "lowest_empty": -4.58}}, "dipole_e_Å": -1.87}, {"state": "the path's start", "is": "a minimum", "energy_eV": 0.0, "lengths_Å": {"H159–H160": 3.63, "Ge11–H159": 1.53, "Ge12–H160": 1.53, "Ge11–H160": 3.37}}, {"state": "the saddle", "is": "a saddle", "energy_eV": 2.15, "lengths_Å": {"H159–H160": 0.97, "Ge11–H159": 1.8, "Ge12–H160": 1.93, "Ge11–H160": 2.17}, "angles_deg": {"Ge11–H159–H160": 99, "Ge12–H160–H159": 131}, "imaginary_wavenumber_per_cm": 999, "stiff_vibrations_per_cm": [1608], "bonded_neighbours_Å": {"Ge11": "H159 1.80, Ge23 2.45, Ge27 2.45, Ge12 2.54", "Ge12": "H160 1.93, Ge28 2.48, Ge24 2.48, Ge11 2.54", "H159": "H160 0.97, Ge11 1.80", "H160": "H159 0.97, Ge12 1.93"}, "loewdin_charges_e": {"Ge11": 0.17, "Ge12": -0.02, "H159": 0.03, "H160": 0.1, "mean of all atoms": 0.03}, "gap_eV": {"r²SCAN+rVV10": 1.48, "HSE06-D3(BJ)": 1.86}, "dipole_e_Å": -1.88}, {"state": "the path's end", "is": "a minimum", "energy_eV": 1.31, "lengths_Å": {"H159–H160": 0.75, "Ge11–H159": 2.65, "Ge12–H160": 3.69, "Ge11–H160": 2.58}, "stiff_vibrations_per_cm": [4283], "bonded_neighbours_Å": {"Ge11": "Ge23 2.44, Ge27 2.44, Ge12 2.55", "Ge12": "Ge28 2.54, Ge24 2.54, Ge11 2.55", "H159": "H160 0.75", "H160": "H159 0.75"}, "loewdin_charges_e": {"Ge11": 0.25, "Ge12": 0.0, "H159": 0.07, "H160": 0.06, "mean of all atoms": 0.03}, "gap_eV": {"r²SCAN+rVV10": 1.29, "HSE06-D3(BJ)": 1.69}, "dipole_e_Å": -1.84}, {"state": "the surface after the step", "is": "a minimum", "bonded_neighbours_Å": {"Ge11": "Ge12 2.53, Ge23 2.53, Ge27 2.53", "Ge12": "Ge28 2.44, Ge24 2.44, Ge11 2.53"}, "loewdin_charges_e": {"Ge11": 0.01, "Ge12": 0.26, "mean of all atoms": 0.03}, "gap_eV": {"r²SCAN+rVV10": 1.1, "HSE06-D3(BJ)": 1.51}, "band_edges_from_the_vacuum_eV": {"r²SCAN+rVV10": {"highest_filled": -6.46, "lowest_empty": -5.36}, "HSE06-D3(BJ)": {"highest_filled": -6.7, "lowest_empty": -5.19}}, "dipole_e_Å": -1.9}, {"state": "the leaving gas", "is": "a molecule of H₂", "lengths_Å": {"H159–H160": 0.74}, "stiff_vibrations_per_cm": [4432], "bonded_neighbours_Å": {"H159": "H160 0.74", "H160": "H159 0.74"}, "loewdin_charges_e": {"H159": 0.04, "H160": 0.04, "mean of all atoms": 0.04}, "homo_lumo_gap_eV": {"r²SCAN+rVV10": 10.91, "HSE06-D3(BJ)": 11.49}}]}, "structures": {"about": "Positions in Å of the reacting groups and the atoms that hold them, with the vacuum along +z. The slab is periodic in its plane, so two bonded atoms may be printed a cell apart. The minima and saddles are r²SCAN+rVV10's.", "the path's start": "Ge11 8.75 8.00 15.38; Ge12 11.25 8.00 15.38; Ge23 8.11 6.04 14.08; Ge24 11.89 6.04 14.08; Ge27 8.11 9.96 14.08; Ge28 11.89 9.96 14.08; H159 8.19 8.00 16.81; H160 11.81 8.00 16.80", "the saddle": "Ge11 8.86 8.00 15.19; Ge12 11.37 8.00 15.57; Ge23 8.06 5.98 14.06; Ge24 11.93 6.08 14.11; Ge27 8.07 10.02 14.06; Ge28 11.93 9.92 14.11; H159 9.10 8.00 16.98; H160 10.07 8.00 17.00", "the path's end": "Ge11 9.09 8.00 15.04; Ge12 11.51 8.00 15.84; Ge23 8.08 5.99 14.07; Ge24 11.89 6.15 14.14; Ge27 8.09 10.00 14.07; Ge28 11.89 9.85 14.14; H159 7.51 8.09 17.16; H160 8.19 8.10 17.46"}, "run_times": ["relaxations with the learned potential PET-MAD and D3(BJ) (160 atoms): 24 s on 8 vCPUs (Intel Xeon).", "search for the step's paths with the learned potential PET-MAD and D3(BJ) (160 atoms): 2,265 s on 16 vCPUs (AMD EPYC).", "r²SCAN+rVV10 relaxation in our DFT code, with the learned potential PET-MAD choosing the steps, 4 runs (158 to 160 atoms): 143 to 510 s each on 16 vCPUs (AMD EPYC, Intel Xeon, Intel Xeon 6975P-C).", "r²SCAN+rVV10 single point in our DFT code, with a search for lower electronic states, 8 runs (158 to 160 atoms): 232 to 2,825 s each on 16 vCPUs (AMD EPYC, Intel Xeon, Intel Xeon Platinum 8488C).", "r²SCAN+rVV10 search for saddles and their ends in our DFT code, with the learned potential PET-MAD choosing the steps (160 atoms): 11,701 s on 16 vCPUs (Intel Xeon).", "r²SCAN+rVV10 relaxation of a molecule in our DFT code, with the learned potential PET-MAD choosing the steps (2 atoms): 16 s on 8 vCPUs (Intel Xeon).", "r²SCAN+rVV10 single point of a molecule in our DFT code, with a search for lower electronic states (2 atoms): 28 s on 8 vCPUs (Intel Xeon).", "rev-vdW-DF2 single point of a molecule in our DFT code, with a search for lower electronic states (2 atoms): 12 s on 8 vCPUs (AMD EPYC).", "RPBE single point of a molecule in our DFT code, with a search for lower electronic states (2 atoms): 7 s on 8 vCPUs (AMD EPYC).", "HSE06-D3(BJ) single point of a molecule in our DFT code, with a search for lower electronic states (2 atoms): 11 s on 8 vCPUs (AMD EPYC).", "rev-vdW-DF2 single point in our DFT code, with a search for lower electronic states (160 atoms): 295 s on 16 vCPUs (Intel Xeon 6975P-C).", "RPBE single point in our DFT code, with a search for lower electronic states (160 atoms): 280 s on 16 vCPUs (Intel Xeon).", "a run of our DFT code that needed more memory, 2 runs (158 to 160 atoms): 436 to 674 s each on 16 vCPUs (AMD EPYC).", "HSE06-D3(BJ) single point in our DFT code, with a search for lower electronic states (160 atoms): 1,861 s on 32 vCPUs (AMD EPYC 9755).", "rev-vdW-DF2 single points on 3 structures in our DFT code, with a search for lower electronic states (160 atoms): 934 s on 16 vCPUs (Intel Xeon).", "RPBE single points on 3 structures in our DFT code, with a search for lower electronic states (160 atoms): 417 s on 16 vCPUs (AMD EPYC).", "HSE06-D3(BJ) single points on 3 structures in our DFT code, with a search for lower electronic states (160 atoms): 3,780 s on 32 vCPUs (Intel Xeon).", "r²SCAN+rVV10 force constants by finite differences in our DFT code, 4 runs (158 to 160 atoms): 981 to 3,766 s each on 16 vCPUs (AMD EPYC, Intel Xeon, Intel Xeon 6975P-C).", "r²SCAN+rVV10 force constants by finite differences in our DFT code (2 atoms): 27 s on 8 vCPUs (AMD EPYC).", "single points of a molecule or a capped cluster in HSE06-D3(BJ), ωB97M-V, r²SCAN+rVV10, in a triple-zeta basis, in our DFT code, 5 runs (2 to 23 atoms): 3 to 71 s each on 8 vCPUs (AMD EPYC 9755)."]}